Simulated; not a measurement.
{"formula": "Ti4N", "space_group": "Pm-3m", "property": "phonon-limited electrical resistivity", "method": {"name": "An attempt at harmonic phonons and their coupling to each spin's electrons by linear response in PBEsol, without spin–orbit coupling", "program": "dft", "known_error": "It leaves out magnons and disorder of the spins, and in our tests it gave 0.24 to 0.79 times the measured resistivities of seven magnets that are ordered at 300 K, and Fe's current a polarisation of 21%, against 77% measured in a film (arXiv:2412.20531)."}, "notes": ["It's in PBEsol since we don't run r²SCAN's linear response on magnets."], "caution": "The crystal's structure or ground state is in some doubt; see the notes after the results.", "values": {"resistivity_300K_microohm_cm": null}, "structure": {"cell": {"a": 4.156}, "sites": [["Ti", "1a", 0, 0, 0], ["Ti", "3c", 0, 0.5, 0.5], ["N", "1b", 0.5, 0.5, 0.5]], "relaxed_in": "r²SCAN", "starting_structure": "a calculated one from the Alexandria database"}, "ground_state": {"method": "r²SCAN", "program": "dft", "energy_above_hull_meV_per_atom": 58, "magnetic_order": "antiferromagnetic"}, "notes_on_the_results": {"notes": ["No value is given. PBEsol loses its moments, so the response would be of another state than the ground state's. Either state may be the real one.", "The remaining notes are on the crystal's structure and ground state.", "Another structure of this formula, one from Alexandria in space group P2/m, lies 30 meV per atom below the crystal.", "DFT often gives a metal weak moments that the real one lacks, so this one's may not be real."]}, "run_times": {"this_property": ["PBEsol single point, 3 runs (10 atoms): from 7 s (4×4×4 k-mesh, spin-polarised) to 20 s (9×9×9 k-mesh, spin-polarised) on 4 vCPUs (Intel Xeon), summing to 38 s.", "PBEsol relaxation (10 atoms, 7×7×7 k-mesh, 4 steps): 13 s on 4 vCPUs (Intel Xeon).", "Together these used 3.4 vCPU-minutes."]}}